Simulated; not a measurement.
{"formula": "BaCa3Ir", "space_group": "P6_3/mmc", "property": "relaxed structure and formation energy", "method": {"name": "r²SCAN", "program": "our DFT code", "known_error": "On alloys and other crystals with few anions or none in our tests, it missed measured formation enthalpies by 0.05 eV per atom and volumes by 1.5% on average. Its competing phases and elements may have used any of our builds. Put on one zero, their energies agreed within 0.13 meV per atom in nine of ten, but about one magnetic run in fifty ended in another state."}, "notes": ["A learned potential took the relaxation's first steps, and DFT finished it. No distortion of lower symmetry was looked for, except any that an order of spins or orbitals brings, so the crystal may be unstable against one.", "The values with spin–orbit coupling rest on a further run, with no atom moved and the spins started along c. All the others leave it out. In our tests on six compounds, our DFT code and VASP differed by 0.01 eV per atom on average in the coupling's effect on the formation energy.", "The hull is built from a list of measured and predicted phases of these elements, in the same method. Most of those were relaxed by a learned potential and then loosely by DFT, which in a few left the potential's cell as it was.", "In our tests the cohesive energies of 22 transition metals missed by 0.4 eV per atom on average, and a compound carries its elements' errors in proportion.", "The states at the Fermi level are averaged over about 0.1 eV.", "The formation energy is relative to bcc Ba, fcc Ca and fcc Ir.", "Our list of phases has no other structure of this formula, so none was compared.", "r²SCAN can give a metal moments that are too large, or that the real one lacks, and can choose the wrong order."], "values": {"formation_energy_eV_per_atom": -0.199, "energy_above_hull_meV_per_atom": 69, "cohesive_energy_eV_per_atom": 3.28, "band_gap_eV": 0.0, "states_at_fermi_level_per_eV_per_atom": 0.53, "unenhanced_sommerfeld_coefficient_mJ_per_K2_per_mol_of_atoms": 1.24, "density_g_per_cm3": 3.9, "volume_Å3_per_atom": 38.29, "magnetic_order": "ferromagnetic", "kind_of_order_is_decided_in_this_method": true, "net_moment_μB_per_formula_unit": 0.6, "formation_energy_with_spin_orbit_eV_per_atom": -0.181, "band_gap_with_spin_orbit_eV": 0.0, "states_at_fermi_level_with_spin_orbit_per_eV_per_atom": 0.55, "dimensions_of_bonding": 3, "is_polar": false, "nearest_neighbours_Å": {"Ca–Ir": 2.79, "Ba–Ca": 4.07}, "neighbours": {"Ba": "12 Ca (6 at 4.07 and 6 at 4.16 Å) [anticuboctahedron]", "Ca": "2 Ir at 2.79 Å (70° apart), 6 Ca (4 at 3.93 and 2 at 3.95 Å) and 4 Ba (2 at 4.07 and 2 at 4.16 Å)", "Ir": "6 Ca at 2.79 Å"}, "shortest_distances_of_other_pairs_Å": {"Ir–Ir": 3.2}, "lowest_mixture_of_other_formulas": [{"formula": "Ca4Ir", "space_group": "I4_1/amd", "share_of_atoms": 0.5, "formation_energy_eV_per_atom": -0.276, "structure_is_by_analogy": true}, {"formula": "Ca3Ir", "space_group": "Pnma", "share_of_atoms": 0.267, "formation_energy_eV_per_atom": -0.327, "structure_is_from": "Alexandria"}, {"formula": "Ba6Ir", "space_group": "Pnma", "share_of_atoms": 0.233, "formation_energy_eV_per_atom": -0.181, "structure_is_from": "Alexandria"}], "energy_above_that_mixture_meV_per_atom": 69}, "structure": {"cell": {"a": 8.315, "c": 6.395}, "sites": [["Ba", "2c", "1/3", "2/3", 0.25], ["Ca", "6h", 0.8415, 0.683, 0.25], ["Ir", "2a", 0, 0, 0]], "relaxed_in": "r²SCAN", "before_relaxation": {"source": "a calculated one from the Alexandria database", "space_group": "P6_3/mmc", "cell": {"a": 8.363, "c": 6.294}, "sites": [["Ba", "2c", "1/3", "2/3", 0.25], ["Ca", "6h", 0.8396, 0.6792, 0.25], ["Ir", "2a", 0, 0, 0]]}}, "run_times": {"relaxation_and_ground_state": ["The learned potential PET-MAD, first guess at the structure, which DFT may not use (10 atoms): 12 s on 4 vCPUs (Intel Xeon).", "Our DFT code, r²SCAN single point, 6 runs (10 atoms): from 11 s (150 k-points, light settings) to 1.9 min (150 k-points, spin-polarised, light settings) on 4 vCPUs, summing to 4.2 min.", "Our DFT code, r²SCAN single point, 2 runs (20 atoms, 108 k-points, spin-polarised, light settings): 75 s to 2.7 min each on 16 vCPUs (Intel Xeon).", "Our DFT code, r²SCAN relaxation, 4 runs (10 atoms): from 8 s (150 k-points, 6 steps) to 33 s (288 k-points, spin-polarised, 2 steps) on 16 vCPUs, summing to 68 s.", "Our DFT code, r²SCAN single point with band energies (10 atoms, 288 k-points, bands at 78 k-points, spin-polarised): 45 s on 16 vCPUs (Intel Xeon).", "Our DFT code, r²SCAN single point with density of states (10 atoms, 80 k-points, 640-point k-mesh for the density of states, spin-polarised): 12 s on 16 vCPUs (AMD EPYC).", "Our DFT code, r²SCAN+SOC single point with density of states (10 atoms, 80 k-points, 640-point k-mesh for the density of states): 23 s on 16 vCPUs (AMD EPYC).", "Together these used 2.0 vCPU-hours."]}}